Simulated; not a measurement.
{"formula": "AgSn2Bi", "space_group": "P4/mmm", "property": "relaxed structure and formation energy", "method": {"name": "r²SCAN+rVV10", "program": "dft"}, "notes": ["A learned potential took the relaxation's first steps, and DFT finished it. No distortion of lower symmetry was looked for, except any that an order of spins or orbitals brings, so the crystal may be unstable against one.", "The values with spin–orbit coupling rest on a further run, with no atom moved. All the others leave it out.", "The hull is built from a list of measured and predicted phases of these elements, in the same method. Most of those were relaxed by a learned potential and then loosely by DFT, which in a few left the potential's cell as it was.", "In our tests the cohesive energies of 22 transition metals missed by 0.4 eV per atom on average, and a compound carries its elements' errors in proportion.", "Without spin–orbit coupling, which lowers free atoms of Tl, Pb, Bi and Po, the cohesive energy is too high.", "The states at the Fermi level are averaged over about 0.1 eV.", "The formation energy is relative to fcc Ag, grey Sn and rhombohedral Bi.", "Our list of phases has no other structure of this formula, so none was compared."], "values": {"formation_energy_eV_per_atom": 0.177, "energy_above_hull_meV_per_atom": 177, "cohesive_energy_eV_per_atom": 2.98, "band_gap_eV": 0.0, "states_at_fermi_level_per_eV_per_atom": 0.53, "unenhanced_sommerfeld_coefficient_mJ_per_K2_per_mol_of_atoms": 1.25, "density_g_per_cm3": 9.1, "volume_Å3_per_atom": 25.28, "magnetic_order": "none", "formation_energy_with_spin_orbit_eV_per_atom": 0.177, "band_gap_with_spin_orbit_eV": 0.0, "states_at_fermi_level_with_spin_orbit_per_eV_per_atom": 0.56, "dimensions_of_bonding": 3, "is_polar": false, "nearest_neighbours_Å": {"Ag–Sn": 3.04, "Bi–Bi": 3.24}, "neighbours": {"Ag": "8 Sn at 3.04 Å and 4 Ag at 3.24 Å [cuboctahedron]", "Sn": "4 Ag at 3.04 Å, 4 Sn at 3.24 Å and 4 Bi at 3.63 Å", "Bi": "4 Bi at 3.24 Å and 8 Sn at 3.63 Å [cuboctahedron]"}, "lowest_mixture_of_other_formulas": [{"formula": "Sn", "share_of_atoms": 0.5}, {"formula": "Ag", "share_of_atoms": 0.25}, {"formula": "Bi", "share_of_atoms": 0.25}], "energy_above_that_mixture_meV_per_atom": 177}, "structure": {"cell": {"a": 3.242, "c": 9.622}, "sites": [["Ag", "1a", 0, 0, 0], ["Sn", "2h", 0.5, 0.5, 0.2081], ["Bi", "1b", 0, 0, 0.5]], "relaxed_in": "r²SCAN+rVV10", "before_relaxation": {"source": "a calculated one from the Alexandria database", "space_group": "P4/mmm", "cell": {"a": 3.396, "c": 9.1}, "sites": [["Ag", "1a", 0, 0, 0], ["Sn", "2h", 0.5, 0.5, 0.2122], ["Bi", "1b", 0, 0, 0.5]]}}, "notes_on_the_results": {"notes": ["No lower state came from starting with parallel or opposed spins."], "on_the_method": {"known_error": "On compounds with a large volume per atom in our tests, it missed measured formation enthalpies by 0.06 eV per atom and volumes by 1.7% on average. Its competing phases and elements may have used any of our builds. Put on one zero, their energies agreed within 0.13 meV per atom in nine of ten, but about one magnetic run in fifty ended in another state."}}, "run_times": {"relaxation_and_ground_state": ["The learned potential PET-MAD, first guess at the structure, which DFT may not use (4 atoms): 13 s on 4 vCPUs (AMD EPYC).", "r²SCAN+rVV10 single point, 10 runs: from 5 s (4 atoms, 324 k-points, spin-polarised, light settings) to 43 s (8 atoms, 200 k-points, spin-polarised, light settings) on 4 vCPUs, summing to 2.5 min.", "r²SCAN+rVV10 relaxation (4 atoms, 384 k-points, 6 steps): 16 s on 4 vCPUs (Intel Xeon).", "r²SCAN+rVV10 relaxation (4 atoms, 2,000 k-points, 5 steps): 9 s on 16 vCPUs (Intel Xeon).", "r²SCAN+rVV10 single point with band energies (4 atoms, 432 k-points, bands at 205 k-points): 10 s on 4 vCPUs (AMD EPYC).", "r²SCAN+rVV10 single point with density of states (4 atoms, 1,350 k-points): 17 s on 4 vCPUs (Intel Xeon).", "r²SCAN+rVV10+SOC single point with density of states (4 atoms, 1,350 k-points): 18 s on 16 vCPUs (Intel Xeon).", "Together these used 21 vCPU-minutes."]}}